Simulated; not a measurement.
{"formula": "BaSrF4", "space_group": "R-3m", "property": "elastic stiffness", "method": {"name": "r²SCAN, from the stresses under strains of about 1% with the atoms relaxed, at 0 K", "program": "dft", "known_error": "In our tests of r²SCAN on semiconductors and insulators without moments, the bulk modulus was typically 6% from the measured one (167 crystals), and the shear modulus 4%, mostly too high (57)."}, "notes": ["The constants are the independent ones, in Voigt's notation, with x along a and y in the plane of a and b.", "The first three moduli are a polycrystal's, as Hill's means of Reuss's and Voigt's bounds, and they give the sound speeds and the Debye temperature. The hydrostatic bulk modulus is a single crystal's, in the limit of zero pressure. The minimum conductivity is Cahill's estimate of what vibrations alone would carry in the same solid fully disordered, at high temperature, and isn't the crystal's.", "An elastically stable crystal can still have unstable vibrations.", "The remaining notes are on the crystal's structure and ground state.", "The gap of a halide in r²SCAN is typically 25 to 35% too narrow, by our tests."], "structure": {"cell": {"a": 4.244, "c": 20.75}, "sites": [["Ba", "3a", 0, 0, 0], ["Sr", "3b", 0, 0, 0.5], ["F", "6c", 0, 0, 0.1296], ["F", "6c", 0, 0, 0.3801]], "relaxed_in": "r²SCAN", "starting_structure": "a calculated one from the Alexandria database"}, "values": {"bulk_modulus_GPa": 66.8, "shear_modulus_GPa": 28.5, "young_modulus_GPa": 74.9, "poisson_ratio": 0.31, "elastically_stable": true, "elastic_constants_GPa": {"C11": 102, "C12": 48.7, "C13": 48.2, "C33": 107, "C44": 30.6, "C14": 0.9}, "density_g_per_cm3": 4.63, "hydrostatic_bulk_modulus_GPa": 66.8, "bulk_modulus_bounds_GPa": [66.8, 66.8], "shear_modulus_bounds_GPa": [28.5, 28.6], "universal_anisotropy_index": 0.03, "bulk_over_shear_modulus": 2.34, "young_moduli_along_x_y_z_GPa": [70.9, 70.9, 76.6], "linear_compressibilities_along_x_y_z_per_TPa": [5.15, 5.15, 4.69], "longitudinal_sound_speed_km_per_s": 4.76, "transverse_sound_speed_km_per_s": 2.48, "mean_sound_speed_km_per_s": 2.78, "debye_temperature_K": 316, "minimum_lattice_thermal_conductivity_W_per_m_K": 0.79}, "ground_state": {"method": "r²SCAN", "program": "dft", "energy_above_hull_meV_per_atom": 17, "magnetic_order": "none"}, "run_times": {"this_property": ["r²SCAN relaxation in a fixed cell for the elastic constants, 4 runs (6 atoms, 196 k-points): from 18 s (3 steps) to 21 s (4 steps) on 4 vCPUs (Intel Xeon), summing to 76 s."]}}